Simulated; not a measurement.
{"material": "amorphous Zr₅₈Ta₃₆Ti₆ oxide", "family": "amorphous high-κ oxides", "design": {"base": "Zr", "second": "Ta", "second_percent": 36, "third": "Ti", "third_percent": 6, "fourth": null, "fourth_percent": 0, "nitrogen": 0}, "nominal_atomic_percent": {"O": 68.55, "Ta": 11.32, "Ti": 1.89, "Zr": 18.24}, "method": "One cell of this glass, which learned potentials quenched from the melt and DFT then relaxed. One cell's values scatter about the glass's. Springs kept the hot anions from pairing. So fast a quench leaves more disorder than a real glass has, and the composition may really crystallise or unmix. VASP then calculated the cells in r²SCAN+rVV10 at one k-point, without spin. A learned potential proposes how the ions follow a strain or a field, and directions in which it slides are pinned. That can leave one cell's modulus a fifth too high. The moduli are Voigt's averages, an upper bound. Neighbours are counted within 1.32 times the cation's usual distance to its three nearest anions, and their means are over the cations. The mean bond length averages each kind of bond's median. The formation energy is from the elements' crystals and molecules, with no correction. The electrons' responses are plain r²SCAN's. The spectrum is of independent electrons on a finer mesh, with the empty bands raised by HSE06's shift. Tauc's line is fitted where α is 30,000 to 200,000 per cm, and no gap is given where it ends well below the cells' lowest transitions. The index is at 633 nm, from ε∞ in a finite field, with that spectrum's dispersion.", "check_against_measurements": {"summary": "Against measurements on dense films and bulk glasses of oxides and oxynitrides, this method's mean error, and its root-mean-square error in a change, were: density 1% low and 5% (45 cases); Young's modulus 18% low and 21% (29 cases); index 1% high and 3% (34 cases); dielectric constant κ 3% low and 37% (76 cases); Tauc gap 13% low and 23% (31 cases, and 1 with no value). Over amorphous materials of all sorts, they were 1% high and 2% for 50 bond lengths, and 1% high and 13% for 53 coordination numbers. No formation energy or thermal conductivity was compared.", "properties": {"density": {"bar": "met", "least_change_taken_as_resolved": "12%"}, "Young's modulus": {"bar": "missed, with an error in a change of 21% (23% among films), against a bar of 11% and 64% for predicting no change", "least_change_taken_as_resolved": "26%"}, "refractive index": {"bar": "missed, with an error in a change of 4.1% among films, against a bar of 3.5% and 19% for predicting no change", "least_change_taken_as_resolved": "7%"}, "dielectric constant κ": {"bar": "missed, with an error in a change of 37% (45% among films), against a bar of 15% and 90% for predicting no change", "least_change_taken_as_resolved": "57%"}, "Tauc gap": {"bar": "missed, with an error in a change of 23%, against a bar of 9% and 39% for predicting no change", "least_change_taken_as_resolved": "26%"}, "mean bond length": {"bar": "missed, with an error in a change of 2.7% among films, against a bar of 2% and 22% for predicting no change", "least_change_taken_as_resolved": "4%"}, "mean coordination number": {"bar": "missed, with an error in a change of 13% (15% among films), against a bar of 10% and 69% for predicting no change", "least_change_taken_as_resolved": "17%"}}}, "known_limit": "In the comparison with measurements, five of nine films with much La or Zr had a calculated κ of 1.6 to 1.8 times the measured one, though two of LaLuO₃ had a third too little. So a rise in κ that comes from adding either may not be real.", "atoms_in_the_cell": {"O": 67, "Ta": 10, "Ti": 3, "Zr": 18}, "density_g_per_cm3": 6.346, "youngs_modulus_gpa": 113.675, "mean_coordination": 6.29, "mean_bond_length_angstrom": 2.095, "formation_energy_ev_per_atom": -3.392, "bulk_modulus_gpa": 85.965, "shear_modulus_gpa": 44.418, "failures": [], "structure_from_the_learned_potential": {"cubic_cell_side_angstrom": 10.725, "positions_angstrom": {"O": [[2.03, 0.586, 3.54], [7.031, 2.628, 2.126], [4.461, 9.83, 3.712], [8.223, 7.825, 5.274], [6.333, 5.003, 2.177], [7.486, 10.647, 3.547], [8.818, 7.424, 0.319], [7.284, 4.429, 8.806], [10.306, 1.281, 6.084], [7.63, 6.457, 7.391], [2.046, 4.768, 8.828], [3.991, 8.36, 1.223], [0.845, 4.45, 1.458], [2.41, 5.643, 6.307], [6.15, 3.922, 4.789], [10.318, 1.296, 1.087], [3.731, 7.802, 6.263], [2.998, 4.065, 4.047], [8.409, 2.334, 4.286], [4.841, 10.556, 9.782], [8.352, 3.027, 6.997], [5.311, 7.828, 8.206], [1.338, 8.658, 2.3], [4.418, 3.623, 0.242], [7.863, 0.257, 1.076], [10.654, 8.622, 4.668], [2.295, 0.362, 0.705], [1.885, 7.269, 7.952], [9.434, 3.164, 2.291], [5.913, 9.159, 5.607], [6.42, 2.092, 9.685], [8.578, 4.799, 5.168], [6.05, 7.924, 2.974], [4.285, 1.785, 4.719], [3.909, 6.407, 9.713], [8.14, 8.439, 8.85], [0.3, 3.68, 4.316], [0.285, 9.235, 7.941], [8.966, 0.45, 8.954], [6.566, 8.804, 0.556], [0.148, 3.873, 7.067], [1.911, 2.896, 10.645], [5.933, 6.383, 5.358], [4.049, 0.171, 6.821], [10.382, 2.886, 9.394], [1.692, 6.848, 0.31], [5.614, 2.597, 7.073], [6.604, 10.533, 7.752], [8.578, 5.624, 2.824], [10.35, 6.301, 8.969], [8.719, 9.979, 6.286], [2.088, 9.727, 5.835], [4.992, 0.81, 1.612], [9.966, 0.172, 3.309], [0.926, 0.846, 8.146], [2.576, 2.777, 6.728], [2.674, 9.064, 9.452], [3.368, 1.517, 8.868], [4.8, 5.009, 7.219], [3.023, 5.592, 2.024], [3.217, 7.496, 3.888], [10.552, 9.455, 0.091], [8.591, 3.664, 0.043], [6.713, 5.997, 10.688], [0.9, 6.331, 3.782], [10.656, 6.574, 6.139], [8.769, 8.208, 2.915]], "Ta": [[3.391, 0.197, 4.754], [0.787, 5.602, 7.496], [8.645, 1.368, 2.453], [8.993, 9.488, 4.384], [5.064, 7.808, 4.661], [7.472, 4.032, 3.46], [5.33, 1.046, 8.104], [10.466, 3.133, 0.617], [9.796, 2.962, 5.572], [3.826, 6.532, 7.778]], "Ti": [[10.01, 10.687, 7.521], [2.644, 7.455, 1.999], [1.552, 4.676, 3.293]], "Zr": [[6.893, 4.663, 6.69], [1.648, 2.707, 8.501], [3.997, 3.546, 5.7], [8.569, 9.504, 10.506], [9.557, 6.614, 4.326], [6.015, 10.031, 2.222], [8.246, 6.34, 9.319], [0.965, 10.531, 1.996], [6.42, 3.941, 0.325], [7.188, 8.538, 6.986], [3.776, 1.47, 0.195], [4.71, 8.578, 10.087], [1.772, 7.638, 5.374], [8.311, 2.542, 8.953], [7.357, 6.923, 1.734], [2.378, 10.249, 7.843], [0.823, 8.034, 9.727], [2.719, 4.917, 0.159]]}}, "structure_relaxed_by_dft": {"cubic_cell_side_angstrom": 10.689, "positions_angstrom": {"O": [[2.004, 0.629, 3.532], [6.994, 2.636, 2.091], [4.412, 9.792, 3.702], [8.191, 7.789, 5.235], [6.299, 5.01, 2.169], [7.445, 10.625, 3.549], [8.807, 7.394, 0.323], [7.223, 4.393, 8.799], [10.257, 1.253, 6.048], [7.676, 6.395, 7.37], [2.087, 4.739, 8.757], [3.996, 8.349, 1.236], [0.837, 4.466, 1.458], [2.411, 5.625, 6.267], [6.12, 3.958, 4.77], [10.256, 1.295, 1.073], [3.706, 7.808, 6.277], [3.015, 4.05, 4.012], [8.362, 2.332, 4.266], [4.812, 10.513, 9.759], [8.335, 3.036, 6.973], [5.321, 7.766, 8.183], [1.349, 8.636, 2.3], [4.391, 3.607, 0.236], [7.818, 0.246, 1.077], [10.625, 8.609, 4.641], [2.263, 0.368, 0.698], [1.867, 7.235, 7.924], [9.4, 3.17, 2.281], [5.905, 9.168, 5.582], [6.402, 2.06, 9.663], [8.564, 4.781, 5.128], [6.02, 7.889, 2.987], [4.32, 1.79, 4.67], [3.888, 6.394, 9.689], [8.119, 8.39, 8.821], [0.312, 3.662, 4.294], [0.28, 9.18, 7.936], [8.943, 0.444, 8.929], [6.547, 8.763, 0.553], [0.164, 3.834, 7.034], [1.875, 2.896, 10.609], [5.923, 6.418, 5.442], [4.049, 0.176, 6.788], [10.351, 2.857, 9.345], [1.684, 6.822, 0.334], [5.628, 2.577, 7.043], [6.589, 10.46, 7.749], [8.553, 5.621, 2.799], [10.339, 6.248, 8.959], [8.687, 9.907, 6.28], [2.067, 9.714, 5.815], [4.96, 0.815, 1.624], [9.923, 0.195, 3.315], [0.931, 0.822, 8.09], [2.563, 2.712, 6.659], [2.666, 9.008, 9.435], [3.369, 1.518, 8.832], [4.776, 4.965, 7.199], [3.048, 5.574, 2.016], [3.202, 7.466, 3.894], [10.519, 9.433, 0.118], [8.582, 3.694, 0.024], [6.666, 5.991, 10.644], [0.909, 6.316, 3.758], [10.613, 6.548, 6.113], [8.727, 8.213, 2.883]], "Ta": [[3.372, 0.232, 4.743], [0.779, 5.574, 7.468], [8.603, 1.377, 2.435], [8.936, 9.47, 4.361], [5.033, 7.805, 4.671], [7.448, 4.045, 3.438], [5.334, 1.034, 8.086], [10.445, 3.133, 0.602], [9.758, 2.945, 5.542], [3.792, 6.49, 7.745]], "Ti": [[9.97, 10.625, 7.488], [2.648, 7.431, 2.0], [1.554, 4.66, 3.283]], "Zr": [[6.867, 4.643, 6.679], [1.643, 2.681, 8.444], [3.995, 3.529, 5.669], [8.537, 9.485, 10.46], [9.538, 6.603, 4.299], [5.973, 9.994, 2.224], [8.233, 6.298, 9.311], [0.939, 10.501, 1.997], [6.383, 3.93, 0.319], [7.141, 8.444, 6.964], [3.755, 1.469, 0.202], [4.716, 8.523, 10.054], [1.741, 7.637, 5.359], [8.29, 2.537, 8.924], [7.32, 6.914, 1.723], [2.395, 10.197, 7.819], [0.814, 8.011, 9.715], [2.703, 4.909, 0.157]]}}, "run_times": ["melt and quench on the learned potential PET-MAD-S 1.6, 6 runs (98 to 102 atoms): 4,295 to 6,892 s each on 4 vCPUs (AMD EPYC, Intel Xeon).", "r²SCAN+rVV10 relaxation in VASP, 6 runs (98 to 102 atoms): 314 to 1,309 s each on 16 vCPUs (AMD EPYC, Intel Xeon).", "r²SCAN response to a field in VASP, 4 runs (98 to 102 atoms): 1,410 to 4,029 s each on 16 vCPUs (AMD EPYC, Intel Xeon).", "r²SCAN+rVV10 force constants in VASP, 4 runs (98 to 102 atoms): 504 to 865 s each on 16 vCPUs (AMD EPYC, Intel Xeon).", "r²SCAN+rVV10 elastic constants in VASP, 6 runs (98 to 102 atoms): 874 to 1,567 s each on 16 vCPUs (AMD EPYC, Intel Xeon).", "HSE06 levels in VASP, 4 runs (98 to 102 atoms): 197 to 314 s each on 16 vCPUs (AMD EPYC, Intel Xeon).", "r²SCAN optical spectrum in VASP, 4 runs (98 to 102 atoms): 539 to 1,146 s each on 16 vCPUs (AMD EPYC, Intel Xeon)."]}